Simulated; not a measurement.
{"formula": "K3Ta2AsS11", "space_group": "Cc", "property": "an insulator's quasiparticle gap, as photoemission measures it", "method": {"name": "G₀W₀, starting from the crystal as relaxed in r²SCAN", "program": "dft", "settings": {"start": "PBE"}, "as_run": ["G₀W₀ from PBE, by the DFT code, on the structure that r²SCAN relaxed in the DFT code, with the screening's full dependence on frequency and without spin–orbit coupling or phonons."], "by_quantity": ["band gap, least direct gap: G₀W₀ from PBE"], "in_general": "One step of many-body perturbation theory corrects a starting functional's band edges for screened exchange and correlation. Excitons, phonons and spin–orbit coupling, which usually lower absorption edges, are left out. Started from r²SCAN it averaged 0.1 eV above 24 simple solids' measured gaps, and started from HSE06 0.3, scattering by 0.2. From r²SCAN, shallow filled d levels left gaps too narrow, by 1.4 eV in CuCl and 0.5 in ZnO, probably partly because our basis is incomplete. The DFT code calculates the quasiparticle levels. Our own scripts extrapolate them in plane waves and k-points, interpolate the corrections onto the crystal's denser bands, and for heavy atoms may estimate spin–orbit coupling from its effect in r²SCAN.", "caveats": ["One step of GW depends on its start. From PBE it usually leaves gaps too narrow, most with shallow filled d levels, or where it more than doubles PBE's gap."]}, "notes": ["G₀W₀ from PBE, by the DFT code, on the structure that r²SCAN relaxed in the DFT code, with the screening's full dependence on frequency and without spin–orbit coupling or phonons."], "structure": {"cell": {"a": 14.444, "b": 12.679, "c": 9.607, "beta": 99.81}, "sites": [["K", "4a", 0, 0.0661, 0], ["K", "4a", 0.1236, 0.413, 0.7592], ["K", "4a", 0.2455, 0.0709, 0.6598], ["Ta", "4a", 0.1998, 0.23, 0.2801], ["Ta", "4a", 0.3892, 0.2914, 0.098], ["As", "4a", 0.4626, 0.1496, 0.8344], ["S", "4a", 0.0368, 0.1667, 0.6865], ["S", "4a", 0.0974, 0.3024, 0.0721], ["S", "4a", 0.1176, 0.3488, 0.4263], ["S", "4a", 0.1327, 0.0803, 0.3324], ["S", "4a", 0.2048, 0.2047, 0.0263], ["S", "4a", 0.3028, 0.4562, 0.0386], ["S", "4a", 0.3077, 0.4066, 0.2444], ["S", "4a", 0.3315, 0.2506, 0.4795], ["S", "4a", 0.3668, 0.1666, 0.3103], ["S", "4a", 0.4001, 0.3104, 0.844], ["S", "4a", 0.4066, 0.0993, 0.0324]], "relaxed_in": "r²SCAN", "starting_structure": "a measured one from the Crystallography Open Database"}, "values": {"band_gap_by_G₀W₀_from_PBE_in_eV": 3.12, "least_direct_gap_by_G₀W₀_from_PBE_in_eV": 3.19, "excess_of_the_least_direct_gap_over_the_band_gap_by_G₀W₀_from_PBE_in_eV": 0.07}, "notes_on_the_results": {"notes": ["Band gap by G₀W₀: 3.12 eV, indirect, from the zone-boundary point k = (1, 0, 0) to the zone-boundary point k = (1, 0, −0.5). The least direct gap is 3.19 eV, at a point near k = (0.2, 0.8, −0.37). Here k is in the reciprocal axes of the conventional cell.", "In PBE, G₀W₀'s two edge states lie 1.89 eV apart. With bare exact exchange in place of PBE's exchange and correlation they would lie 8.7 eV apart, so screening takes back 5.5 eV. The quasiparticles' weights Z are 0.74 at the top and 0.76 at the bottom.", "Convergence: 8 k-points, with the screening and the empty bands cut off at 100 eV, give an unconverged 3.11 eV. Extrapolating the mesh, from 4 and 8 points, changes that by −0.03 eV. Extrapolating the basis, by runs with harder PAW files and cutoffs of up to 260 eV on a coarser mesh, and by a remainder that is fitted to higher cutoffs in small cells, changes it by +0.04 eV. The numerical error is about ±0.06 eV, mostly from the basis.", "Spin–orbit coupling narrows r²SCAN's gap by 0.02 eV."], "on_the_method": {"caveats": ["The numerical error is about ±0.06 eV, mostly from the basis."], "uncertainty_of_the_calculation": {"band gap": "0.06 eV"}}}, "run_times": {"this_calculation": ["G₀W₀@PBE quasiparticle energies with their ground state, 2 runs (34 atoms): 4.1 min (1 k-point, 2,280 bands, 105 eV screening cutoff) and 17 min (4 k-points, 2,102 bands, 100 eV screening cutoff) on 16 vCPUs (Intel Xeon).", "G₀W₀@PBE quasiparticle energies with their ground state, 3 runs (34 atoms): from 5.3 min (1 k-point, 4,333 bands, 165 eV screening cutoff) to 42 min (1 k-point, 8,413 bands, 260 eV screening cutoff) on 60 vCPUs (AMD EPYC), summing to 66 min.", "G₀W₀@PBE quasiparticle energies with their ground state (34 atoms, 1 k-point, 2,102 bands, 100 eV screening cutoff): 8.3 min on 4 vCPUs (Intel Xeon).", "r²SCAN+SOC single point with band energies (34 atoms, 12 k-points, with a search for the band edges over many further k-points): 1.8 min on 16 vCPUs (Intel Xeon).", "r²SCAN single point with band energies (34 atoms, 12 k-points, bands at 3 k-points): 12 s on 16 vCPUs (Intel Xeon).", "Together these used 72 vCPU-hours."]}}